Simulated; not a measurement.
{"formula": "Ag3VO4", "space_group": "I-42m", "property": "relaxed structure and formation energy", "method": {"name": "r²SCAN", "program": "dft", "known_error": "On oxides and halides in our tests, it missed measured formation enthalpies by 0.07 eV per atom and volumes by 1% on average. Its competing phases and elements may have used one too. Put on one zero, their energies agreed within 0.13 meV per atom in nine of ten, but about one magnetic run in fifty ended in another state."}, "notes": ["The hull is built from a list of measured and predicted phases of these elements, in the same method. Most of those were relaxed by a learned potential and then loosely by DFT, which in a few left the potential's cell as it was.", "In our tests the cohesive energies of 22 transition metals missed by 0.4 eV per atom on average, and a compound carries its elements' errors in proportion.", "A label such as Ag1 counts that element's sites, in the structure's order.", "The formation energy is relative to fcc Ag, bcc V and O₂ molecules.", "A real form can lie above another if it is made at high pressure or temperature. DFT can also misrank two forms, as r²SCAN puts rutile above anatase, and hcp Co above bcc.", "r²SCAN puts Cu's and Ag's filled d levels too high, so such a compound's gap is typically 0.8 to 1.5 eV too narrow, and can close."], "caution": "Some of these results are doubtful; see the notes after them.", "values": {"formation_energy_eV_per_atom": -1.227, "energy_above_hull_meV_per_atom": 37, "cohesive_energy_eV_per_atom": 4.31, "band_gap_eV": 0.86, "gap_is_direct": false, "least_direct_gap_eV": 1.13, "density_g_per_cm3": 6.0, "volume_Å3_per_atom": 15.17, "magnetic_order": "none", "dimensions_of_bonding": 3, "is_polar": false, "nearest_neighbours_Å": {"V–O": 1.72, "Ag–O": 2.31}, "neighbours": {"Ag1": "4 O at 2.33 Å [AgO₄, with angles of 100 and 130°]", "Ag2": "4 O at 2.31 Å [AgO₄ tetrahedron, angles 102 to 113°]", "V": "4 O at 1.72 Å [VO₄ tetrahedron]", "O": "1 V at 1.72 Å and 3 Ag (2 at 2.31 and 1 at 2.33 Å)"}, "shortest_distances_of_other_pairs_Å": {"Ag–Ag": 3.49, "Ag–V": 3.49}, "lowest_mixture_of_other_formulas": [{"formula": "AgVO3", "space_group": "Cm", "share_of_atoms": 0.625, "formation_energy_eV_per_atom": -1.854, "structure_is_from": "the Materials Project"}, {"formula": "Ag2O", "space_group": "Pn-3m", "share_of_atoms": 0.375, "formation_energy_eV_per_atom": -0.148, "structure_is_from": "the Materials Project"}], "energy_above_that_mixture_meV_per_atom": -13}, "measured": ["Measured at 400 K: a = 4.979 Å and c = 9.727 Å (Cloet et al., Chemistry of Materials, 2012; COD 4001678). That crystal was hot, and may have another form when cold. The relaxed one has no thermal expansion. The relaxed volume is 0.6% larger. In the measured cell, the relaxed fractional coordinates put every atom within 0.02 Å of its measured place.", "Measured on VAg3O4 (C2/c): volume 14.58 Å³/atom (100 K, diffraction).", "Measured on VAg3O4 (C2/c): volume 14.55 Å³/atom (153 K, diffraction)."], "structure": {"cell": {"a": 4.975, "c": 9.804}, "sites": [["Ag", "2a", 0, 0, 0], ["Ag", "4d", 0, 0.5, 0.25], ["V", "2b", 0, 0, 0.5], ["O", "8i", 0.2003, 0.2003, 0.3988]], "relaxed_in": "r²SCAN", "before_relaxation": {"source": "a measured one from the Crystallography Open Database", "space_group": "I-42m", "cell": {"a": 4.979, "c": 9.727}, "sites": [["Ag", "2a", 0, 0, 0], ["Ag", "4d", 0, 0.5, 0.25], ["V", "2b", 0, 0, 0.5], ["O", "8i", 0.1992, 0.1992, 0.3997]]}}, "notes_on_the_results": {"notes": ["A learned potential took the relaxation's first steps, and DFT finished it. Its relaxation looked for no distortion of lower symmetry, except any that an order of spins or orbitals brings. A separate calculation of its harmonic phonons, in the same method, gave an imaginary mode. That may mean that the crystal would distort at 0 K. These values are for the structure as given.", "Through its 4 O, each Ag shares corners with 8 Ag (Ag–O–Ag 98 to 99°) and 4 V. Through its 4 O, V shares corners with 12 Ag.", "The crystal lies 37 meV per atom above another structure of this formula, a measured one (COD 4001677) in space group C2/c. That structure has a formation energy of −1.264 eV per atom and 14.4 Å³ per atom, and is listed with 16 atoms in its primitive cell. On its own mesh of k-points, that structure's gap is 1.2 eV in r²SCAN.", "The relaxed crystal is itself among the listed phases, one from the Materials Project, and the Materials Project or the COD lists a sample in its space group.", "No lower state came from starting with parallel or opposed spins.", "The band gap is indirect, from a point near k = (0.46, 0, 0) to Γ. The least direct gap lies at Γ. Here k is in the reciprocal axes of the conventional cell."]}, "run_times": {"relaxation_and_ground_state": ["The learned potential PET-OMat, first guess at the structure, which DFT may not use (8 atoms): 9 s on 4 vCPUs (AMD EPYC).", "r²SCAN single point, 6 runs (8 atoms): from 4 s (75 k-points, spin-polarised) to 12 s (8×8×8 k-mesh) on 4 vCPUs, summing to 46 s.", "r²SCAN relaxation (8 atoms, 128 k-points, 5 steps): 6 s on 4 vCPUs (AMD EPYC 9R05).", "r²SCAN single point with band energies, 2 runs (8 atoms, 200 k-points): 7 s (bands at 113 k-points) and 9 s (bands at 11 k-points) on 4 vCPUs.", "Together these used 5.1 vCPU-minutes."]}}